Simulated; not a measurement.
{"film": "amorphous In–Ga–Zn oxide (In:Ga:Zn = 3:1:1)", "defect": "one H in an oxygen vacancy", "method": "Plane-wave PAW DFT in VASP 6.6.1, with the potentials In_d, Ga_d_GW, Zn, O and H, at 450 eV, in a periodic amorphous cell of about 72 metal atoms, made self-consistent at the one k-point (¼, ¼, ¼). Each run begins with a rough one in PBEsol, which in a charged cell gives a BRMIX warning, as it starts from neutral atoms. Every run is a single point at a structure that r²SCAN relaxed in our DFT code, in a cell that a learned potential had quenched. A defect's structure is a minimum from a search about one site. It needn't be the lowest there, nor its charge the stable one. The cell has one defect for about 100 O, and a uniform background cancels any charge. Its O are matched to the perfect film's by the least movement, which also names any vacant site, and a distance from the defect is from the nearest of that site and its H. r²SCAN and LAK are meta-GGAs, and HSE06 is a screened hybrid. A quadrupole coupling, as NMR sees it, is C_Q = eQV_zz/h, where V_zz is the largest principal value in size of the electric field gradient at the nucleus, with the atoms at rest and no spin. η is that tensor's asymmetry, from 0 to 1, and near 1 the sign of C_Q means little. Q is 2.85783 for ²H, −25.58 for ¹⁷O, 772 for ¹¹⁵In, 107 for ⁷¹Ga and 122 for ⁶⁷Zn, in mb (Pyykkö, Mol. Phys. 116, 1328, 2018), the last good to 8%. The cores are frozen, so their polarisation is left out. The atoms described are any H, any hydroxyl's O, the nearest metal to any H on metal and, where electrons are trapped, the nearby metal or pair of metals whose spheres gain most s electrons in r²SCAN. Beside an H, those must also match the metals that hold the electrons in our DFT code. If that leaves no O or no metal, the most changed one is added, which is that within 4 Å whose 1s level the defect moves most, up or down. In, Ga and Zn count as bonded to O within 2.65, 2.35 and 2.5 Å, and to H within 2.45, 2.2 and 2.25, and H to O within 1.3.", "film's_making": "The film is modelled by 8 cubic, periodic and stoichiometric cells of 168 atoms, with no surface and no hydrogen of their own. A learned potential cooled each from a melt, at 10 K/ps from 1,900 to 700 K, at no pressure. r²SCAN relaxed the cells to zero pressure, though a cube keeps a shear stress of about 1 GPa, and aged them: it put a vacancy (neutral, and +2) or a proton at each O, or a hydride beside each metal atom, relaxed, undid that and relaxed again, and kept any form that was over 0.04 eV lower with no O–O or metal–metal bond. A wider search can still find lower ones. A sputtered or ALD film isn't made so, and its structure may differ.", "known_errors": "Against PySCF's r²SCAN with all electrons in 11 small molecules, the gradients at In, Ga and Zn were on average 10 to 12% too small with the usual potentials, and 2 to 4% with semicore ones, which free the next s and p shells. With either they were about 4% too small at O, and 3% too large at H. In four cells of amorphous InGaZnO₄, semicore potentials raised In's by 10%, Ga's by 9% and Zn's by 4%. No value here is corrected for that. In five defects' cells with the usual potentials, a cutoff of 600 eV or four k-points moved an element's in r²SCAN by under 1% on average. No larger cell was tried, and no second code has repeated a film.", "lab_check": "Against seven measured couplings of Zn, Ga and O in crystalline oxides and hydroxides, r²SCAN's median miss was 20%, which misses our bar of 15%, LAK's 20% and HSE06's 18%. r²SCAN's were 20 to 26% too small at three Ga, 43% at the one Zn, and up to 17% too large at three O. With semicore potentials, which we tried afterwards, its median miss was 18%. We found none at In or H, or in a film.", "series": "Quadrupole couplings: single H atoms in oxygen vacancies in amorphous In–Ga–Zn oxide (In:Ga:Zn = 3:1:1)", "cell": {"name": "cell 6, site 152", "atoms_with_no_defect": "In42 Ga14 Zn14 O98", "side_Å": 13.04, "film's_density_g/cm³": 6.27}, "charge": "+1", "hydrogen_is": "H on metal", "metals_about_the_vacant_site_in_the_perfect_film": "In2Zn2", "atoms_within_4_Å_of_the_defect_or_described_below,_by_their_numbers_in_this_cell,_xyz_in_Å": "the vacant site: -0.38 0.06 -0.59; H 167: 0.00 0.00 0.00; Zn 68: -0.28 -1.65 0.11; Zn 65: -1.09 1.21 0.80; In 25: 0.95 1.51 -1.38; O 150: -0.69 0.99 -2.53; O 92: -2.03 -1.70 -0.71; In 34: -1.84 -0.68 -2.48; O 139: 0.52 2.42 0.65; O 80: 1.13 0.09 2.79; O 136: -0.48 -2.37 1.89; O 89: -1.93 0.44 2.37; O 91: -2.48 2.31 0.08; O 164: 2.91 0.76 -0.95; O 133: 0.67 -3.02 -1.00; O 117: 1.52 -1.13 -2.98; In 9: 1.44 2.13 2.65; Zn 67: -1.43 2.88 -2.77; In 37: -0.68 -0.86 3.58; O 124: 0.25 3.52 -1.94; O 126: -3.83 0.08 -2.29; Zn 56: -3.86 1.67 -1.06; Zn 66: 0.83 -2.90 -2.93; Zn 57: -3.80 -1.88 -0.06", "nuclei": [{"nucleus": "²H of atom 167", "is": "an H on metal", "neighbours_(and_how_many_O_each_metal_has)": "Zn at 1.68 Å (3 O), Zn at 1.82 Å (3 O), In at 2.25 Å (5 O); nearest O at 2.55 and 2.75 Å", "C_Q_MHz": {"r²SCAN": 0.05, "LAK": 0.051, "HSE06": 0.051}, "η": {"r²SCAN": 0.67, "LAK": 0.67, "HSE06": 0.7}}, {"nucleus": "¹⁷O of atom 92", "is": "the most changed O within 4 Å", "neighbours_(and_how_many_O_each_metal_has)": "Zn at 1.89 Å (4 O), Zn at 1.94 Å (3 O), In at 2.05 Å (4 O)", "from_the_defect_Å": 2.42, "in_the_perfect_film": "Zn at 1.88 Å (4 O), Zn at 1.97 Å (4 O), In at 2.09 Å (5 O)", "moved_from_there_Å": 0.37, "in_the_perfect_film_in_r²SCAN": {"C_Q_MHz": 4.58, "η": 0.77}, "C_Q_MHz": {"r²SCAN": 5.35, "LAK": 4.91, "HSE06": 5.61}, "η": {"r²SCAN": 0.67, "LAK": 0.72, "HSE06": 0.67}}, {"nucleus": "⁶⁷Zn of atom 68", "is": "the nearest metal to an H on metal", "neighbours": "O at 1.93, 1.94 and 2.01 Å; H at 1.68 Å; nearest metal Zn at 3.03 Å", "from_the_defect_Å": 1.68, "in_the_perfect_film": "O at 1.92, 1.94, 1.97 and 2.02 Å; nearest metal Zn at 2.93 Å", "moved_from_there_Å": 0.16, "in_the_perfect_film_in_r²SCAN": {"C_Q_MHz": -14.6, "η": 0.32}, "C_Q_MHz": {"r²SCAN": -8.9, "LAK": -9.0, "HSE06": -8.9}, "η": {"r²SCAN": 0.51, "LAK": 0.55, "HSE06": 0.57}}], "other_atoms_within_4_Å": {"columns": "the atom (and its neighbours), its distance from the defect in Å, C_Q in MHz in the perfect film in r²SCAN, the same here in r²SCAN, LAK and HSE06, and η here in r²SCAN", "rows": ["Zn 65 (3 O and 1 H, was 4 O) 1.82 15.8 28.9 29.3 29.0 0.18", "In 25 (5 O and 1 H, was 6 O) 2.12 192 -203 -202 -214 0.51", "O 150 (In2Zn, was In3Zn) 2.18 2.68 4.35 3.98 4.62 0.91", "In 34 (4 O, was 5 O) 2.50 276 282 280 302 0.20", "O 139 (In3Zn) 2.55 1.76 1.80 1.64 2.00 0.50", "O 80 (In2Ga) 3.01 4.80 4.98 4.51 5.24 0.48", "O 136 (In3Zn) 3.07 -1.08 1.03 0.98 1.05 0.78", "O 89 (In3Zn) 3.09 -1.54 -1.54 -1.47 -1.55 0.77", "O 91 (GaZn2) 3.15 5.18 5.25 4.94 5.41 0.56", "O 164 (In2Ga) 3.16 3.61 3.81 3.58 3.92 0.21", "O 133 (InZn3) 3.25 -1.52 -1.23 -1.23 -1.21 0.40", "O 117 (In2Zn) 3.28 4.28 3.54 3.25 3.74 0.38", "In 9 (5 O) 3.70 114 129 128 138 0.67", "Zn 67 (4 O) 3.71 -25.4 -27.8 -28.2 -29.0 0.62", "In 37 (6 O) 3.75 -104 102 101 109 0.91", "O 124 (In3Zn) 3.77 -1.39 -1.65 -1.49 -1.77 0.30", "O 126 (In3Zn) 3.84 -1.88 -1.46 -1.37 -1.54 0.46", "Zn 56 (4 O) 3.86 22.7 20.3 20.5 20.7 0.57", "Zn 66 (3 O) 3.97 51.0 51.9 52.8 52.4 0.33", "Zn 57 (4 O) 3.97 20.1 18.8 19.2 19.3 0.69"]}, "run_times": ["r²SCAN ground state, with core levels and field gradients, in VASP, 2 runs (168 atoms): 734 to 889 s each on 16 vCPUs (AMD EPYC, Intel Xeon).", "LAK ground state, with core levels and field gradients, in VASP (168 atoms): 928 s on 16 vCPUs (AMD EPYC).", "HSE06 ground state, with core levels and field gradients, in VASP (168 atoms): 3,793 s on 16 vCPUs (AMD EPYC)."]}